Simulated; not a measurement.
{"formula": "AuI", "space_group": "P4_2/ncm", "property": "relaxed structure and ground state", "method": {"name": "PBE+D3", "program": "dft", "in_general": "The crystal is relaxed with density functional theory in a plane-wave PAW code, using PBE+D3, with spin. That is PBE, a GGA functional, with the D3(BJ) correction for dispersion forces. DFT starts from a learned potential's guess (PET-MAD or PET-OMat) where that lies near the starting structure, and from the starting structure too where the guess goes far. A few collinear magnetic orders are tried wherever a moment survives, and the relaxation keeps the starting symmetry unless such an order lowers it. All this is at 0 K, for perfectly ordered crystals, without zero-point energy, spin–orbit coupling or a Hubbard U.", "caveats": ["Spin–orbit coupling, which is left out, may narrow this gap. In our tests on 207 iodides, pooled over methods from PBE and r²SCAN to hybrids and G₀W₀, it took 0.2 eV off the gap in the median, and up to 0.5."]}, "structure": {"origin_choice": 2, "cell": {"a": 4.266, "c": 13.799}, "sites": [["Au", "4c", 0, 0, 0.5], ["I", "4e", 0.25, 0.25, 0.157]], "relaxed_in": "PBE+D3", "starting_structure": "a measured one from the Crystallography Open Database", "before_relaxation": {"space_group": "P4_2/ncm", "origin_choice": 2, "cell": {"a": 4.35, "c": 13.73}, "sites": [["Au", "4c", 0, 0, 0.5], ["I", "4e", 0.25, 0.25, 0.153]]}}, "values": {"volume_Å3_per_atom": 31.4, "density_g_per_cm3": 8.56, "formation_energy_eV_per_atom": 0.041, "band_gap_eV": 1.29, "least_direct_gap_eV": 1.65, "magnetic_order": "none"}, "measured": ["Measured at an unlisted temperature: a = 4.350 Å and c = 13.730 Å (Wyckoff, Crystal Structures, volume 1, 1963; COD 9008986). The relaxed volume is 3.3% smaller. In the measured cell, the relaxed fractional coordinates put every atom within 0.06 Å of its measured place."], "notes_on_the_results": {"notes": ["Relaxed AuI: space group P4_2/ncm, 8 atoms in the primitive cell, 31.40 Å³ per atom, 8.56 g/cm³", "Neighbours: Au has 2 I at 2.64 Å (180° apart) and 4 Au at 3.02 Å. I has 2 Au at 2.64 Å (70° apart).", "The strongest bonds, judged by their lengths, form layers, and the shortest contact between those is I–I at 3.96 Å.", "Formation energy: 0.041 eV per atom, from fcc Au (space group Fm-3m) and solid I₂ (space group Cmce).", "Magnetism: no moments survive from a start with parallel spins.", "Band gap (PBE+D3): 1.29 eV, indirect, from Γ to a point near k = (0.47, 0, 0). The least direct gap is 1.65 eV, at Γ. Spin–orbit coupling, which is left out, may narrow this gap. In our tests on 207 iodides, pooled over methods from PBE and r²SCAN to hybrids and G₀W₀, it took 0.2 eV off the gap in the median, and up to 0.5. Here k is in the reciprocal axes of the conventional cell."]}, "run_times": {"this_calculation": ["PBE+D3 single point (8 atoms, 32 k-points, spin-polarised): 7 s on 4 vCPUs (AMD EPYC).", "PBE+D3 relaxation, 2 runs (8 atoms): 12 s (32 k-points, 7 steps) and 13 s (144 k-points, 4 steps) on 4 vCPUs (AMD EPYC).", "PBE+D3 single point with band energies, 3 runs (8 atoms, 36 k-points): from 6 s (bands at 7 k-points) to 9 s (bands at 42 k-points) on 4 vCPUs (AMD EPYC), summing to 22 s.", "s-dftd3, D3 dispersion energies at several volumes (8 atoms): 1 s on 4 vCPUs (Intel Xeon).", "Together these used 3.7 vCPU-minutes."]}}